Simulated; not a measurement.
{"property": "how strain changes a hop's barrier", "host": "zinc-blende InP", "formula": "InP", "defect": "an interstitial Li", "symbol": "Li_i", "method": "Plane-wave PAW DFT, in a supercell of 256 sites with one k-point away from Γ, Gaussian smearing of 0.01 eV and no symmetry, at 0 K and without vibrations, dispersion or spin–orbit coupling. The starts are the lowest form and the highest saddle of the lowest path for long-range travel that a search with elastic bands had found in r²SCAN, without strain and with an older build. r²SCAN relaxed the atoms to 0.005 eV/Å without strain, and to 0.01 at each strain of the series. The saddle, to twice those forces, came from a minimum-mode search that tested its curvature and order once but not its ends, and was mostly followed by relaxations across that mode and our own Newton steps along it. HSE06 and PBEsol each moved the atoms again, without strain. Each method has its own lattice and elastic constants, and its cutoff's middle is 450 eV in r²SCAN, 390 eV in HSE06 and 390 eV in PBEsol. Each relaxed cell was searched for lower electronic states. A strained one starts from the unstrained structure and magnetic order, so another form may come lower under strain. Dipoles come from the stress less the perfect supercell's, averaged over the defect's own symmetry. Charged formation energies have Kumagai and Oba's correction, with r²SCAN's static permittivity and its slope in the strain. Their dipoles take the band edge's own slope, in place of the program's estimated offset. A barrier is a plain difference of energies.", "known_error": "This kind missed its check against measurements. The main methods missed five measured migration volumes, all small, by 93% of their mean size on average. Only one was in a host with a gap, germanium, where r²SCAN has the right sign but over twice the size. No saddle's anisotropy was checked. A migration volume can depend on the supercell's size, mostly in oxides and Ge. In r²SCAN a larger supercell changed 13 of 77 migration volumes by over 10% and 0.5 Å³, with a median of 19% among those. Ten of them were among the 32 in oxides, and two among the five in Ge.", "definitions": "Strain and stress are positive in tension. The conventional cell's a lies along x and its b in the plane of x and y, and tensors are listed as xx, yy, zz, yz, xz and xy. The elastic dipole is minus the formation energy's slope in the strain, with the atoms' chemical potentials fixed. The relaxation volume is that energy's slope in the pressure, where 1 Å³ is 6.24 meV/GPa. It's the crystal's change of volume at a fixed number of sites. An atom's listed neighbours are only its nearest, and may leave out bonds that are over about a tenth longer. A charged defect's values depend on where its electrons go, and have the Fermi level tied to the valence band's top unless they name the conduction band. Where a strain splits either edge, dipoles and slopes take its mean. The barrier is the saddle's energy over the lowest form's, which needn't lie beside it, and leaves out the defect's formation. The migration dipole is the saddle's less the mean over the lowest form's orientations, and a positive migration volume means that pressure raises the barrier. Under biaxial strain the crystal is a film on the named plane with a free face, and under uniaxial stress a bar along the named direction with free sides, both by linear elasticity. Slopes are for the printed orientation under each equivalent plane or direction. The series takes at each sign the one that lowers the energy most, as if the defect could turn, and does so for the form and the saddle separately, so it gives the easiest copy of this hop, which needn't be enough for long-range travel. The barrier's slopes hold only while a strain splits the lowest form's orientations by less than kT.", "notes": ["This charge needn't be the stable one at a given Fermi level."], "host_crystal": {"space_group": "F-43m", "a_b_c_Å": {"r²SCAN": [5.907, 5.907, 5.907], "HSE06": [5.902, 5.902, 5.902], "PBEsol": [5.878, 5.878, 5.878]}, "volume_per_atom_Å3": {"r²SCAN": 25.76, "HSE06": 25.7, "PBEsol": 25.39}, "bulk_modulus_GPa": {"r²SCAN": 68, "HSE06": 69, "PBEsol": 67}, "elastic_constants_in_r²SCAN_GPa": {"C11": 98, "C12": 53, "C44": 46}, "band_gap_eV": {"r²SCAN": 1.03, "HSE06": 1.36, "PBEsol": 0.57}, "gap_under_pressure_meV_per_GPa": {"r²SCAN": 85.5, "HSE06": 88.5, "PBEsol": 80.2}}, "lowest_form": {"charge": 1, "net_spin_μB": 0, "structure_in_r²SCAN": {"point_group_within_0.04_Å": "-43m", "in_words": "One Li lies between the sites, with 4 P at 2.54 Å and 6 In at 3.04 Å.", "nearest_atoms_Å": ["Li 0.00 0.00 0.00", "P -1.47 -1.47 1.47", "P 1.47 1.47 1.47", "P 1.47 -1.47 -1.47", "P -1.47 1.47 -1.47", "In 0.00 0.00 3.04", "In 0.00 0.00 -3.04", "In 0.00 -3.04 0.00", "In 3.04 0.00 0.00", "In -3.04 0.00 0.00", "In 0.00 3.04 0.00"]}, "Bader_charges_and_volumes_in_r²SCAN": "Li +0.87 e and 3.4 Å³; the perfect host's In +0.98 e and 21.6 Å³; the perfect host's P -0.98 e and 30.0 Å³", "elastic_dipole_eV": {"r²SCAN": [3.6, 3.6, 3.6, 0.0, 0.0, 0.0], "HSE06": [3.5, 3.5, 3.5, 0.0, 0.0, 0.0], "PBEsol": [3.6, 3.6, 3.6, 0.0, 0.0, 0.0]}, "relaxation_volume_Å3": {"r²SCAN": 8.5, "HSE06": 8.0, "PBEsol": 8.5}, "relaxation_volume_with_the_Fermi_level_at_the_conduction_band_Å3": {"r²SCAN": 22.1, "HSE06": 22.2, "PBEsol": 21.4}}, "saddle": {"charge": 1, "net_spin_μB": 0, "structure_in_r²SCAN": {"point_group_within_0.04_Å": "3m", "in_words": "One Li lies between the sites, with 3 P at 2.49 Å and 3 In at 2.65 Å.", "nearest_atoms_Å": ["Li 0.00 0.00 0.00", "P 2.36 -0.55 -0.55", "P -0.55 2.36 -0.55", "P -0.55 -0.55 2.36", "In 1.02 1.02 -2.21", "In 1.02 -2.21 1.02", "In -2.21 1.02 1.02"]}, "Bader_charges_and_volumes_in_r²SCAN": "Li +0.87 e and 3.5 Å³", "elastic_dipole_eV": {"r²SCAN": [4.2, 4.2, 4.2, -0.6, -0.6, -0.6], "HSE06": [4.0, 4.0, 4.0, -0.6, -0.6, -0.6], "PBEsol": [4.1, 4.1, 4.1, -0.6, -0.6, -0.6]}, "relaxation_volume_Å3": {"r²SCAN": 9.8, "HSE06": 9.2, "PBEsol": 10.0}, "relaxation_volume_with_the_Fermi_level_at_the_conduction_band_Å3": {"r²SCAN": 23.5, "HSE06": 23.4, "PBEsol": 22.8}}, "hop": {"largest_moves_between_its_ends": "Li by (-1.5, -1.5, -1.5) Å", "barrier_eV": {"r²SCAN": 0.62, "HSE06": 0.63, "PBEsol": 0.57}, "migration_dipole_eV": {"r²SCAN": [0.6, 0.6, 0.6, -0.6, -0.6, -0.6], "HSE06": [0.5, 0.5, 0.5, -0.6, -0.6, -0.6], "PBEsol": [0.6, 0.6, 0.6, -0.6, -0.6, -0.6]}, "migration_volume_Å3": {"r²SCAN": 1.3, "HSE06": 1.2, "PBEsol": 1.4}, "slopes_of_the_barrier": {"meV_per_%_of_biaxial_strain": {"(0 0 1), (0 1 0), (1 0 0)": {"r²SCAN": -5, "HSE06": -5, "PBEsol": -5}}, "meV_per_%_of_strain_under_uniaxial_stress": {"[1 1 0], [0 1 1], [1 0 1]": {"r²SCAN": 4, "HSE06": 4, "PBEsol": 3}, "[1 -1 0], [1 0 -1], [0 1 -1]": {"r²SCAN": -9, "HSE06": -8, "PBEsol": -9}}}, "classical_rates_with_an_assumed_prefactor_of_1e13_per_s": {"at_400_°C": {"log10_of_hops_per_s": {"r²SCAN": 8.4, "HSE06": 8.3, "PBEsol": 8.7}, "factor_at_1_GPa_of_pressure": {"r²SCAN": 0.87, "HSE06": 0.88, "PBEsol": 0.86}, "range_of_the_methods_in_decades": 0.4}}}, "agreement_of_the_methods": "Each of the defect's volumes and slopes has 3 methods. Of the 6 that aren't close to zero, they agree on every sign, and their range is a median 5% of the largest size.", "series_in_r²SCAN": {"hydrostatic_pressure": {"volume_change_%": [-1.5, 0.0, 1.5], "pressure_GPa": [1.06, 0.0, -0.99], "lowest_form": {"mean_distance_from_Li_to_its_4_nearest_P_Å": [2.527, 2.539, 2.552]}, "saddle": {"mean_distance_from_Li_to_its_3_nearest_P_Å": [2.468, 2.489, 2.511]}, "barrier_eV": [0.63, 0.621, 0.613]}, "biaxial_strain_on_(0 0 1)_unless_another_is_named": {"strain_%": [-2.0, -1.0, 0.0, 1.0, 2.0], "stress_GPa": [-1.98, -0.96, 0.0, 0.9, 1.75], "volume_change_per_unit_strain": 0.91, "lowest_form": {"mean_distance_from_Li_to_its_4_nearest_P_Å": [2.524, 2.532, 2.539, 2.547, 2.554]}, "saddle": {"mean_distance_from_Li_to_its_3_nearest_P_Å": [2.461, 2.481, 2.489, 2.497, 2.506]}, "barrier_eV": [0.625, 0.624, 0.621, 0.614, 0.604]}, "uniaxial_stress_along_[1 1 0]_unless_another_is_named": {"strain_%": [-1.0, 0.0, 1.0], "stress_GPa": [-0.94, 0.0, 0.91], "volume_change_per_unit_strain": 0.45, "lowest_form": {"mean_distance_from_Li_to_its_4_nearest_P_Å": [2.536, 2.539, 2.543]}, "saddle": {"direction": ["[1 1 0]", null, "[1 -1 0]"], "mean_distance_from_Li_to_its_3_nearest_P_Å": [2.487, 2.489, 2.495]}, "barrier_eV": [0.616, 0.621, 0.613]}}, "run_times": ["r²SCAN relaxation and search for lower states of the perfect supercell, in the DFT code (256 atoms): 167 s on 32 vCPUs (AMD EPYC).", "r²SCAN relaxation and search for lower states, in the DFT code (257 atoms): 246 s on 32 vCPUs (AMD EPYC).", "r²SCAN relaxations and searches for lower states under strain of the perfect supercell, in the DFT code, 4 runs (256 atoms): 262 to 510 s each on 32 vCPUs (AMD EPYC).", "r²SCAN relaxations and searches for lower states under strain, in the DFT code (257 atoms): 1,808 s on 32 vCPUs (AMD EPYC).", "r²SCAN saddle search and search for lower states, in the DFT code (257 atoms): 964 s on 32 vCPUs (AMD EPYC).", "r²SCAN saddle searches and searches for lower states under strain, in the DFT code (257 atoms): 2,438 s on 32 vCPUs (AMD EPYC).", "HSE06 relaxation and search for lower states of the perfect supercell, in the DFT code (256 atoms): 72 s on one H200.", "HSE06 relaxation and search for lower states, in the DFT code (257 atoms): 67 s on one H200.", "HSE06 saddle search and search for lower states, in the DFT code (257 atoms): 81 s on one H200.", "PBEsol relaxation and search for lower states of the perfect supercell, in the DFT code (256 atoms): 129 s on 32 vCPUs (AMD EPYC).", "PBEsol relaxation and search for lower states, in the DFT code (257 atoms): 165 s on 32 vCPUs (AMD EPYC).", "PBEsol saddle search and search for lower states, in the DFT code (257 atoms): 215 s on 32 vCPUs (AMD EPYC)."]}